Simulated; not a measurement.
{"formula": "RbLiSbCl6", "space_group": "P312", "property": "refractive index and optical absorption", "method": {"name": "r²SCAN+rVV10 by independent particles, moved to HSE06's gap, without excitons, local fields, phonons or spin–orbit coupling", "program": "dft", "known_error": "We have no test on magnets, and in our tests on 54 other crystals with direct gaps over 1.2 eV, it missed the refractive index measured below the gap by 3% on average."}, "notes": ["The onsets share the error of HSE06's gap. We have no test on such magnets, and in our tests on 44 magnetic insulators of 3d metals HSE06 missed the measured gap by 0.7 eV on average.", "The remaining notes are on the crystal's structure and ground state.", "r²SCAN+rVV10 can choose the wrong magnetic order, or give one to a crystal that really has none."], "caution": "Some of these results are doubtful; see the notes after them.", "values": {"refractive_index_at_long_wavelengths": 1.84, "electronic_permittivity": 3.39, "refractive_index_at_589_nm": 1.89, "refractive_index_at_589_nm_by_polarisation": {"across c": 1.91, "along c": 1.83}, "birefringence_at_long_wavelengths": 0.016, "birefringence_at_589_nm": 0.076, "abbe_number": null, "onset_of_direct_absorption_at_1_per_μm_eV": 1.01, "onset_above_band_gap_eV": 0.12, "onset_of_direct_absorption_at_10_per_μm_eV": 4.51, "direct_absorption_at_589_nm_per_μm": 0, "efficiency_of_an_ideal_solar_cell_0.5_μm_thick_by_direct_absorption_percent": 3.8}, "structure": {"cell": {"a": 6.543, "c": 7.237}, "sites": [["Rb", "1a", 0, 0, 0], ["Li", "1d", "1/3", "2/3", 0.5], ["Sb", "1f", "2/3", "1/3", 0.5], ["Cl", "6l", 0.369, 0.0027, 0.7007]], "relaxed_in": "r²SCAN+rVV10", "starting_structure": "a calculated one from the Alexandria database"}, "ground_state": {"method": "r²SCAN+rVV10", "program": "dft", "energy_above_hull_meV_per_atom": 79, "magnetic_order": "antiferromagnetic", "kind_of_order_is_decided_in_this_method": false}, "notes_on_the_results": {"notes": ["Every transition is moved up by 0.54 eV, which makes the least direct gap 1.01 eV, as in HSE06. The band gap in HSE06 is 0.89 eV, and without phonons nothing is absorbed between the two.", "The transition across r²SCAN+rVV10's least direct gap is weak: its Kane energy 2|p|²/m is 0.06 eV, as a mean over polarisations (0.00 across c and 0.18 along c). No transition at that point up to 3.0 eV higher has a mean Kane energy of 1 eV.", "Up to 8 eV, the mean ε₂, smoothed by 0.1 eV, has peaks of 0.90 at 3.2 eV, 4.3 at 4.8 eV, 4.4 at 5.7 eV and 6.2 at 7.7 eV.", "The mean index rises by 0.1363 from 656 to 486 nm, for an Abbe number of 6.5, which doesn't count, since the crystal absorbs at or near those wavelengths.", "Sunlight (AM1.5G) offers 52.1 mA/cm² above the band gap of 0.89 eV, of which a film 500 nm thick on a mirror, with no reflection at its front, absorbs 7.5 by direct transitions. With only the radiative loss of a perfect absorber with that gap, a film's efficiency would be 3.8%. That is as uncertain as the absorption near the edge.", "The shift exceeds the gap that it corrects, so the strength of the absorption near the edge is uncertain. Where that absorption is strong, the index is uncertain too, even at long wavelengths. In a magnet one shift for all transitions is crude, and those within an ion's own shell, which colour many such crystals, are missing. If p, d or f levels of Sb form a band edge, spin–orbit coupling mixes them, which can brighten a weak or forbidden transition, though not one that parity forbids.", "The remaining notes are on the crystal's structure and ground state.", "The magnetic order is undecided, since the lowest states are too close to rank with confidence.", "The gap depends on the order: in r²SCAN+rVV10 and on the same k-points, another state, with a net moment of 1.0 μB per formula unit, has a gap that is 0.13 eV narrower.", "In r²SCAN+rVV10, a gap as narrow as this crystal's is often half the real one, or less.", "By the formula's charges, its Sb has a partly filled s shell, so in the real crystal those ions may split into two valences, and have no moments. In our tests the lowest forms of BaBiO₃, SrBiO₃ and BiO₂ had two Bi sites and no moments."]}, "run_times": {"this_property": ["HSE06 single point with band energies (18 atoms, 32 k-points, bands at 1 k-point, spin-polarised): 1.8 min on 16 vCPUs (Intel Xeon).", "r²SCAN+rVV10 single point with independent-particle optics (18 atoms, 96 k-points, 163 bands, k·p interpolation between the k-points, spin-polarised): 62 s on 16 vCPUs (Intel Xeon).", "r²SCAN+rVV10 single point with independent-particle optics (18 atoms, 96 k-points, 1 k-point for the optics, 24 empty bands, spin-polarised): 30 s on 16 vCPUs (Intel Xeon).", "Together these used 53 vCPU-minutes."]}}